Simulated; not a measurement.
{"formula": "PuTaO6", "space_group": "C2/m", "property": "magnetic ground state among collinear orders", "method": {"name": "r²SCAN+U (U = 1 eV on Pu)", "program": "dft", "known_error": "Our tests don't give its error for the magnetic order of a compound of Np or Pu, and it can choose the wrong order, or give one to a crystal that really has none."}, "notes": ["The moments are spins alone, and a site's is that within a sphere whose radius is about 0.4 of its atom's shortest bond.", "A label such as O1 counts that element's sites, in the structure's order.", "The values with spin–orbit coupling rest on a further run, with no atom moved and the spins started along c. All the others leave it out. A small change in an actinide's spin doesn't show that the coupling matters little.", "The moments on plutonium are the spins alone, without the orbital moment, which opposes the spin and is usually as large or larger. The real moments on plutonium, and their order, may be quite different, or they may vanish.", "With spin–orbit coupling a gap in r²SCAN+U is usually too narrow, so it needn't be nearer the real one than the gap without."], "caution": "Some of these results are doubtful; see the notes after them.", "structure": {"cell": {"a": 9.421, "b": 5.594, "c": 5.432, "beta": 125.3}, "sites": [["Pu", "2a", 0, 0, 0], ["Ta", "2d", 0, 0.5, 0.5], ["O", "4i", 0.2511, 0, 0.3405], ["O", "8j", 0.0451, 0.2515, 0.7935]], "relaxed_in": "r²SCAN+U (U = 1 eV on Pu)", "starting_structure": "a calculated one from the Alexandria database"}, "values": {"magnetic_order": "antiferromagnetic", "kind_of_order_is_decided_in_this_method": true, "net_moment_μB_per_formula_unit": 0.0, "site_moments_μB": {"Pu": [1.23, -1.23], "O1": [0.06, -0.06], "O2": [0.06, -0.06]}, "with_spin_orbit": {"sizes_of_spin_moments_μB": {"Pu": 1.12}}, "without_it_on_the_same_k_points": {"sizes_of_spin_moments_μB": {"Pu": 1.23}}, "list_of_orders": [{"order": "the ground state's order (spins opposed in all of the Pu–Pu pairs at 5.43 Å, half at 5.48 Å and none at 5.59 Å)", "energy_meV_per_magnetic_atom": -7.0}, {"order": "spins opposed in none of the Pu–Pu pairs at 5.43 Å, half at 5.48 Å and all at 5.59 Å", "energy_meV_per_magnetic_atom": -6.9}, {"order": "parallel spins", "energy_meV_per_magnetic_atom": 0}, {"order": "spins opposed in none of the Pu–Pu pairs at 5.43 Å, all at 5.48 Å and none at 5.59 Å", "energy_meV_per_magnetic_atom": 0.2}]}, "ground_state": {"method": "r²SCAN+U", "program": "dft", "energy_above_hull_meV_per_atom": 255}, "notes_on_the_results": {"notes": ["By their coarse meshes of k-points, the list's energies can be several meV off.", "Spins are opposed in all of the Pu–Pu pairs at 5.43 Å and in half at 5.48 Å.", "This is the lowest state found from seven collinear starts. The list's distances and energies, per Pu, are from rougher runs with fewer k-points, on the structure relaxed from parallel spins. With the full k-points, and relaxed only where that promised a gain, this state lies 7.0 meV per Pu below parallel spins. Relaxing this order promised next to no gain, so its structure is the one to which the parallel start relaxed. The list leaves out further states, from +0.4 up.", "The electrons with a U may settle in several states, and this is the lowest that a search found in this cell."]}}